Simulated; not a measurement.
{"formula": "Sr3Ca3As4P2", "space_group": "P-62m", "property": "electronic permittivity and Born charges", "method": {"name": "HSE06 perturbation theory, with the ions held, on the structure from r²SCAN+rVV10", "program": "dft", "known_error": "In our tests of HSE06 on 19 crystals without moments, the electronic permittivity was typically 2% from the measured one, and at worst 35% too low."}, "notes": ["The indices and the reflectance, at normal incidence, hold well below the gap and above the vibrations, and the polarisability is by Clausius and Mossotti's relation. A single permittivity is a mean over directions, and the single index and the reflectance follow from the mean electronic permittivity. The principal indices are listed lowest first, and the birefringence is their spread.", "Tensors have x along a and y in the plane of a and b, and a Born tensor is that of the atom at its site's listed position, with a row for each direction of the field.", "The structure's stability wasn't tested in HSE06."], "caution": "Some of these results are doubtful; see the notes after them.", "values": {"electronic_permittivity": 7.12, "refractive_index": 2.67, "principal_refractive_indices": [2.445, 2.445, 3.064], "birefringence": 0.619, "reflectance_below_the_gap": 0.207, "electronic_polarisability_Å3_per_formula_unit": 52.9, "electronic_permittivity_tensor": [[5.98, 0, 0], [0, 5.98, 0], [0, 0, 9.39]], "born_charges_e": [{"site": "Sr", "mean": 2.15, "tensor": [[1.98, 0, 0], [0, 2.09, 0], [0, 0, 2.37]]}, {"site": "Ca", "mean": 1.99, "tensor": [[2.12, 0, 0], [0, 2.09, 0], [0, 0, 1.77]]}, {"site": "As", "mean": -2.03, "tensor": [[-2.03, -0.01, 0], [0.01, -2.03, 0], [0, 0, -2.03]]}, {"site": "P", "mean": -2.16, "tensor": [[-2.15, 0, 0], [0, -2.15, 0], [0, 0, -2.16]]}]}, "structure": {"cell": {"a": 7.951, "c": 6.034}, "sites": [["Sr", "3f", 0.3527, 0, 0], ["Ca", "3g", 0.6948, 0, 0.5], ["As", "4h", "1/3", "2/3", 0.2945], ["P", "2e", 0, 0, 0.1931]], "relaxed_in": "r²SCAN+rVV10", "starting_structure": "a calculated one from the Open Quantum Materials Database"}, "ground_state": {"method": "r²SCAN+rVV10", "program": "dft", "energy_above_hull_meV_per_atom": 18, "magnetic_order": "none"}, "notes_on_the_results": {"notes": ["The DFT code puts the error of ε∞ from its k-points at 0.17, or 2.4% of its mean, which is within the 5% that we allow.", "Where the gap without exact exchange is narrow or closed, as it is here, HSE06's electronic permittivity can be far off.", "The remaining notes are on the crystal's structure and ground state.", "In r²SCAN+rVV10, a gap as narrow as this crystal's is often half the real one, or less."]}, "run_times": {"this_property": ["HSE06 single point (12 atoms, 36 k-points): 24 s on 16 vCPUs (AMD EPYC).", "HSE06 DFPT permittivity and Born charges with their ground state (12 atoms, 36 k-points, 8×8×8 k-mesh for the field's response in a reduced basis, 2×2×2 k-mesh for the exact exchange in that response): 20 min on 32 vCPUs (AMD EPYC).", "Together these used 11 vCPU-hours."]}}